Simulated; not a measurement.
{"formula": "KNaLiBr3", "space_group": "P2_1/m", "property": "orbital make-up of the electronic states", "method": {"name": "r²SCAN+rVV10, with Löwdin's projections of the states", "program": "our DFT code", "known_error": "In our tests on 61 crystals, our DFT code and VASP agreed within 0.05 eV on a centre and 1 point on a share nine times in ten, but another choice of orbitals often changes a share by 10 to 60% of itself, and typically moves a centre by 0.1 eV, or by 0.3 for an early metal's d and 0.7 for a metal's p."}, "notes": ["Our DFT code projects the states on free atoms' orbitals, made orthogonal by Löwdin's method, and our own script averages over energy, so counts and shares are approximate.", "A shell's centre is the mean energy of the middle 80% of its filled states, over all its element's atoms, and its marks are the means around their 10% and 90% points. Its count includes its share of the bonds, so a formally empty shell has one too.", "Energies are from the valence-band top, and states are counted down to −17 eV. A shell may have gaps between its marks, so its centre is a mean and needn't be a level. Weight in a distant band can pull a mark far out, and the centre too.", "The shares of the highest filled and the lowest empty state are means over any states that are degenerate with them. Those within 0.3 eV can differ, since a flatter band nearby can outweigh that state.", "These states are calculated without spin–orbit coupling, which would split Br 4p.", "The remaining notes are on the crystal's structure and ground state.", "The gap of a halide in r²SCAN+rVV10 is typically 25 to 35% too narrow, by our tests."], "caution": "Some of these results are doubtful; see the notes after them.", "structure": {"cell": {"a": 8.733, "b": 4.286, "c": 9.552, "beta": 105.12}, "sites": [["K", "2e", 0.1998, 0.25, 0.2281], ["Na", "2e", 0.6588, 0.25, 0.1327], ["Li", "2e", 0.1015, 0.25, 0.6092], ["Br", "2e", 0.1026, 0.25, 0.8647], ["Br", "2e", 0.5448, 0.25, 0.8205], ["Br", "2e", 0.8043, 0.25, 0.4784]], "relaxed_in": "r²SCAN+rVV10", "starting_structure": "a calculated one from the Alexandria database"}, "values": {"filled_shells": {"K 3p": {"electrons_per_atom": 6.0, "centre_eV": -11.81, "lower_mark_eV": -12.0, "upper_mark_eV": -11.7}, "Br 4p": {"electrons_per_atom": 5.7, "centre_eV": -1.0, "lower_mark_eV": -2.0, "upper_mark_eV": -0.2}}, "shares_within_0.3_eV_of_the_valence_band_top_percent": {"Br 4p": 99, "the rest": 1}, "shares_within_0.3_eV_of_the_conduction_band_bottom_percent": {"Br 4p": 3, "the rest": 97}, "shares_of_the_highest_filled_state_percent": {"Br 4p": 99, "the rest": 1}, "shares_of_the_lowest_empty_state_percent": {"Br 4p": 1, "the rest": 99}}, "ground_state": {"method": "r²SCAN+rVV10", "program": "our DFT code", "energy_above_hull_meV_per_atom": 33, "magnetic_order": "none"}, "notes_on_the_results": {"notes": ["The highest energy at which K 3p holds most of the states is −11.64 eV, and the next band begins 9.25 eV above that.", "The rest of the states lies in shells that aren't named, such as most elements' outer s, or in no orbital, as between the atoms. At the conduction-band bottom it is so large that the named shells are a poor description. Most metals' empty p shells aren't projected on, so their neighbours' counts and shares take in part of that weight."]}, "run_times": {"this_property": ["Our DFT code, r²SCAN+rVV10 single point with density of states (12 atoms, 54 k-points, 546-point k-mesh for the density of states): 20 s on 16 vCPUs (Intel Xeon)."]}}